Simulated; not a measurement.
{"formula": "Ba3CoTc2O9", "space_group": "C2/m", "property": "altermagnetism and spin splitting", "method": {"name": "r²SCAN+U (U = 2.3 eV on Co)", "program": "dft", "known_error": "Its classing of a given order agreed with a second analysis for all 137 antiferromagnets in our tests, so it is as sure as the calculated order and structure."}, "notes": ["The remaining notes are on the crystal's structure and ground state.", "r²SCAN+U can choose the wrong magnetic order, or give one to a crystal that really has none.", "With a U, an order of the d orbitals can distort a crystal far more than it really does."], "caution": "The crystal's structure or ground state is in some doubt; see the notes after the results.", "values": {"is_altermagnet": false, "largest_spin_moment_within_a_sphere_μB": 2.64}, "structure": {"cell": {"a": 9.783, "b": 5.757, "c": 7.002, "beta": 91.28}, "sites": [["Ba", "2a", 0, 0, 0], ["Ba", "4i", 0.3317, 0, 0.3402], ["Co", "2c", 0, 0, 0.5], ["Tc", "4i", 0.3347, 0, 0.8329], ["O", "2b", 0, 0.5, 0], ["O", "4e", 0.25, 0.25, 0], ["O", "4i", 0.174, 0, 0.6792], ["O", "8j", 0.0854, 0.2604, 0.3238]], "relaxed_in": "r²SCAN+U (U = 2.3 eV on Co)", "starting_structure": "a calculated one from the Alexandria database"}, "ground_state": {"method": "r²SCAN+U", "program": "dft", "energy_above_hull_meV_per_atom": 1, "magnetic_order": "antiferromagnetic"}, "notes_on_the_results": {"notes": ["In the calculated order, spins are parallel out to 3.95 Å, and opposed in all of the Co–Tc pairs at 3.98 Å and in none at 4.06 Å. The real crystal's pattern can be another.", "It isn't an altermagnet, since a translation takes one spin's atoms to the other's, which makes the two spins' bands the same at every k-point. None of the orders that were searched is one.", "The remaining notes are on the crystal's structure and ground state.", "The crystal's relaxation began in space group P-3m1 with 15 atoms in the primitive cell, and didn't keep that symmetry.", "Against the structure on which the magnetic orders were first compared, the lowest one's relaxation strains the crystal by up to 1.8%.", "The crystal comes out as a metal with its U, which suits insulators: a U favours moments, and an order of charges or orbitals that would open a gap can be missed."]}}